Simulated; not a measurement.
{"material": "amorphous As₄₉Te₄₀Se₁₁", "nominal_atomic_percent": {"As": 49.0, "Se": 11.0, "Te": 40.0}, "how_its_cells_were_made": "A learned potential (a NEP) cooled 6 melts of about 100 atoms (starting temperature 1200 K) at 0.7 K/ps, under 0.3 GPa, and another, PET-MAD, annealed them. VASP, in r²SCAN+rVV10 without spin, then relaxed each glass's atoms and volume at 0 K. The melts were cooled under a load, which was chosen to bring six trial glasses near their measured densities. So fast a quench leaves more disorder than a real glass has, and the composition may really crystallise or unmix.", "cells": 6, "density": {"method": "The volume that VASP's r²SCAN+rVV10 gave after the learned potential's quench.", "known_error": "It was about 4% under the measured density in 32 chalcogenide glasses and films.", "g_per_cm3": 5.19}, "thermal_conductivity": {"method": "Calculated by the harmonic theory of Allen and Feldman, in r²SCAN+rVV10 without spin, by our plane-wave PAW DFT code. That relaxed each cell's atoms again at its volume, to 0.003 eV/Å, and found its force constants by perturbation theory, at 300 eV and Γ. They were interpolated to 4×4×4 wavevectors, with the long-ranged forces of the Born charges. Those forces are left out in cell 3, and the levels there are smeared by 0.05 eV. A mode's diffusivity sums its couplings to the others by the heat flux, and we gave that sum's delta function a Gaussian's standard deviation of 0.33 to 0.34 meV, which is four spacings of the lower half of the modes. The modes have Bose–Einstein statistics, and the structure is frozen at every temperature. Anharmonicity, the long free paths of sound waves, any electrons' heat and a film's interfaces are left out.", "known_error": "It usually reads low, and it failed its check on changes. For about 35 chalcogenide glasses and films at room temperature, it gave a median of about 0.75 of the measured value, and 0.6 to 1.15 for eight in ten. Most bulk selenides read about 0.7, as did Ge₂Sb₂Te₅, the best-measured film, while one laboratory's films and two Te-rich glasses mostly read high. It followed the changes among bulk Ge–Ga–Se glasses, but among like tellurides it did worse than assuming none. Other temperatures are unchecked, and many such glasses soften or crystallise below 600 K.", "numerical_tests": "In tests on about ten chalcogenide cells, another k-point moved the value at 300 K by up to 4%, and the recommended 500 eV by about 1% at most. Leaving out the Born charges' forces lowered it by 2 to 6%. VASP's force constants, with our own sum, gave 7% more in one cell. Twice the atoms moved GeSe₂'s by −1 ± 3%.", "at_300_k_w_per_m_k": 0.136, "its_standard_error_over_the_cells": 0.003, "by_cell_at_300_k_w_per_m_k": {"1": 0.14, "2": 0.141, "3": 0.143, "4": 0.132, "5": 0.128, "6": 0.131}, "thermal_diffusivity_at_300_k_mm2_per_s": 0.105, "by_temperature_w_per_m_k": {"100 K": 0.127, "150 K": 0.132, "200 K": 0.134, "250 K": 0.135, "300 K": 0.136, "400 K": 0.137, "500 K": 0.137, "600 K": 0.137}, "notes_on_the_results": {"cautions": ["Cell 3: Its response to a field was very uneven, or off by over 10% by the program's estimate, so it was run again without the field."]}}, "minimum_thermal_conductivity": {"method": "Cahill and Pohl's formula, for comparison, with the speeds of sound from Voigt's averages of VASP's r²SCAN+rVV10 elastic constants. For those a learned potential proposed how the ions follow a strain.", "known_error": "It reads high. For about 35 chalcogenides, the value at 300 K was a median 1.3 times the measured one, and 1.1 to 2.1 for eight in ten. Such cells' Young's moduli average about 14% under the measured ones, so the speeds are probably a little low.", "longitudinal_and_transverse_speeds_km_per_s": [2.32, 1.26], "at_300_k_w_per_m_k": 0.27, "at_high_temperature_w_per_m_k": 0.27}, "thermodynamics": {"method": "Our harmonic sums over the same r²SCAN+rVV10 modes of our DFT code, at constant volume.", "known_error": "They weren't checked against measurements. They leave out anharmonicity, expansion, the glass transition and the configurational entropy.", "heat_capacity_j_per_g_k": {"100 K": 0.195, "150 K": 0.225, "200 K": 0.238, "250 K": 0.245, "300 K": 0.249, "400 K": 0.253, "500 K": 0.255, "600 K": 0.256}, "vibrational_entropy_at_300_k_j_per_k_and_mole_of_atoms": 44.7, "zero_point_energy_mev_per_atom": 22.7}, "vibrations": {"method": "Our sums over the same harmonic r²SCAN+rVV10 modes and Allen–Feldman diffusivities of our DFT code, with the cells pooled. A participation ratio is 1 where all atoms share a mode's energy equally.", "known_error": "They weren't checked against measurements. In four cells of various glasses, VASP's wavenumbers agreed within about 5 cm⁻¹ (root mean square). So small a cell describes the lowest band poorly, and overstates a localised mode's participation ratio.", "columns": ["per cent of the modes", "their mean diffusivity in mm²/s", "per cent of the conductivity at 300 K", "their mean participation ratio at Γ", "per cent of the infrared intensity at Γ, by the Born charges of cells 1, 2, 4, 5 and 6"], "by_wavenumber_per_cm": {"0 to 20": [3.0, 0.444, 13.4, 0.38, 0.6], "20 to 40": [10.8, 0.264, 28.1, 0.43, 3.0], "40 to 60": [13.0, 0.188, 24.0, 0.43, 5.5], "60 to 80": [12.9, 0.128, 16.1, 0.42, 7.8], "80 to 100": [9.9, 0.089, 8.5, 0.38, 7.4], "100 to 120": [6.7, 0.048, 3.1, 0.25, 5.6], "120 to 140": [3.5, 0.024, 0.8, 0.12, 8.2], "140 to 160": [3.4, 0.019, 0.6, 0.09, 10.2], "160 to 180": [6.1, 0.019, 1.1, 0.1, 13.2], "180 to 200": [8.8, 0.021, 1.7, 0.13, 10.3], "200 to 220": [8.4, 0.017, 1.3, 0.13, 12.1], "220 to 240": [8.2, 0.015, 1.1, 0.12, 10.5], "240 to 260": [4.3, 0.006, 0.2, 0.06, 4.1], "260 to 280": [0.9, 0.002, 0.0, 0.03, 1.4], "280 to 300": [0.1, 0.0, 0.0, 0.03, 0.2]}}, "dielectric_response": {"method": "Perturbation theory in r²SCAN+rVV10 by our DFT code, on one shifted k-point, with the ions' part from the harmonic modes at Γ. One soft mode can dominate that part in a cell, so these are medians over cells 1, 2, 4, 5 and 6.", "known_error": "These weren't checked against measurements, and defect levels in a quenched cell's gap can inflate them. In 99 chalcogenide cells the electronic constant was a median 6% above that of a method in VASP, and the static one 9%. In cells 1, 2, 4, 5 and 6, the program warned that the k-points may be too few for this response.", "electronic_dielectric_constant": 14.4, "static_dielectric_constant": 21.6, "mean_born_charges_e": {"As": 0.79, "Se": -1.57, "Te": -0.56}}, "run_times": ["r²SCAN+rVV10 relaxation, perturbation theory with a field and Allen–Feldman sums in our DFT code, 6 runs (98 to 102 atoms): 969 to 1,349 s each on 16 vCPUs (AMD EPYC).", "r²SCAN+rVV10 relaxation, perturbation theory and Allen–Feldman sums in our DFT code (98 atoms): 872 s on 16 vCPUs (AMD EPYC)."]}